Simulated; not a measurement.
{"formula": "SrMn3(AsO4)3", "space_group": "Imma", "property": "band gap", "method": {"name": "HSE06, without phonons or spin–orbit coupling", "program": "dft", "known_error": "In our tests on 44 magnetic insulators of 3d metals, HSE06 missed the measured gap, mostly an edge of absorption, by 0.7 eV on average, and was usually too wide."}, "notes": ["Whether the gap is direct is judged in the zone of the magnetic cell, which is twice as large as the crystal's primitive cell and folds its bands.", "The remaining notes are on the crystal's structure and ground state.", "r²SCAN+U can choose the wrong magnetic order, or give one to a crystal that really has none."], "values": {"band_gap_eV": 1.69, "gap_type": "direct", "least_direct_gap_eV": 1.69, "sizes_of_the_largest_moments_within_atomic_spheres_μB": {"Mn": 4.24}}, "structure": {"cell": {"a": 10.529, "b": 14.228, "c": 6.817}, "sites": [["Sr", "4e", 0, 0.25, 0.4169], ["Mn", "4a", 0, 0, 0], ["Mn", "8g", 0.25, 0.6338, 0.25], ["As", "4e", 0, 0.25, 0.9313], ["As", "8g", 0.25, 0.0735, 0.25], ["O", "8h", 0, 0.1546, 0.0756], ["O", "8i", 0.1223, 0.25, 0.7681], ["O", "16j", 0.1348, 0.0098, 0.8054], ["O", "16j", 0.1983, 0.1375, 0.4392]], "relaxed_in": "r²SCAN+U (U = 1.7 eV on Mn)", "starting_structure": "a guess, made by putting other elements into another crystal's structure, and relaxing or resizing it with learned potentials"}, "ground_state": {"method": "r²SCAN+U", "program": "dft", "energy_above_hull_meV_per_atom": 0, "band_gap_eV": 0.63, "magnetic_order": "antiferromagnetic"}, "run_times": {"this_property": ["HSE06 single point with band energies (76 atoms, 4 k-points, bands at 3 k-points, spin-polarised): 2.0 min on 32 vCPUs (Intel Xeon)."]}}